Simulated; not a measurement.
{"formula": "Sn2SbTe4", "space_group": "Cmmm", "property": "plasma frequency and Fermi velocity", "method": {"name": "r²SCAN+rVV10", "program": "The DFT code and BoltzTraP2 26.3.1", "known_error": "In our tests on 28 metals, its plasma frequencies missed the measured ones by 13% in the median and were mostly too high, most of all in the magnets Fe and FeSn, at 1.7 and 2.6 times the measured."}, "notes": ["BoltzTraP2 interpolated the bands from 2662 irreducible k-points. The sums over the Fermi surface are at 300 K, without spin–orbit coupling. The plasma frequency is Drude's, unscreened. All electrons are taken to have one mean free path λ, which isn't calculated. Correlations that make electrons heavier are left out."], "structure": {"cell": {"a": 8.859, "b": 12.133, "c": 4.299}, "sites": [["Sn", "4e", 0.25, 0.25, 0], ["Sb", "2c", 0.5, 0, 0.5], ["Te", "4g", 0.249, 0, 0], ["Te", "4j", 0, 0.2445, 0.5]], "relaxed_in": "r²SCAN+rVV10", "starting_structure": "a calculated one from the Alexandria database"}, "values": {"plasma_frequency_eV": 3.22, "rms_fermi_velocity_1e5_m_per_s": 4.65, "resistivity_times_mean_free_path_1e-16_ohm_m2": 25.3, "lowest_plasma_frequency_eV": 2.8, "highest_plasma_frequency_eV": 3.71, "resistivity_times_mean_free_path_along_best_axis_1e-16_ohm_m2": 19.5, "resistivity_times_mean_free_path_along_worst_axis_1e-16_ohm_m2": 32.2}, "ground_state": {"method": "r²SCAN+rVV10", "program": "dft", "energy_above_hull_meV_per_atom": 34, "magnetic_order": "none"}, "notes_on_the_results": {"notes": ["The plasma frequency is 3.71 eV along b, 3.07 along c and 2.80 along a, with a root mean square of 3.22. On their own k-mesh, these sums have 0.61 states per eV and atom at the Fermi level.", "The resistivity times λ is 19.5 × 10⁻¹⁶ Ω m² along b, 27.6 along c and 32.2 along a, with a harmonic mean of 25.3."]}, "run_times": {"this_property": ["r²SCAN+rVV10 single point with band energies, 10 runs (7 atoms, 224 k-points): from 7 s (bands at 161 k-points) to 27 s (bands at 1,331 k-points) on 16 vCPUs (AMD EPYC), summing to 2.5 min.", "BoltzTraP2, band interpolation and Boltzmann transport, 5 runs (7 atoms, 3 bands): from 3 s (65 irreducible k-points) to 43 s (2,662 irreducible k-points) on 4 vCPUs (AMD EPYC), summing to 61 s.", "Together these used 45 vCPU-minutes."]}}